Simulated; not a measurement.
{"step": "H2* → 2 H*", "covered_by": "B*, 24 in the cell, or 23.3 a nm²", "face": "Ir(111)", "about": "Part of a network of reactions for the thermal atomic layer deposition of Ir on itself. The slab was cut from the crystal at rev-vdW-DF2's lattice (a = 3.859 Å), and is 11.1 Å thick, with its lowest 67% of atoms held. In rev-vdW-DF2's tests of this slab with Cl, CO and an adatom, a finer k-mesh than the energies' moved an energy of adsorption by up to 0.02 eV (1.0%), a wider cell (where the site was the same) by 0.05 eV (2.3%), and more held layers by 0.06 eV (2.9%), where the percentages are of those energies' mean size.", "method": "Plane-wave PAW DFT in our DFT code. rev-vdW-DF2 made the structures and vibrations, from starts that learned potentials proposed, and r²SCAN+rVV10, optB88-vdW and RPBE are single points on those structures. optB88-vdW is close kin to rev-vdW-DF2, so their agreement shows little. RPBE has no dispersion, so it binds large fragments too weakly, to the slab and to each other. A star marks what is adsorbed. Energies are electronic, with no zero-point energy unless they say so. PET-MAD ran with D3 dispersion. The slab is Ir96, with its lowest 64 atoms held, in a cell of 1.03 nm² by 30 Å, with a dipole correction. Its k-mesh is 2×2 shifted for structures and 3×3 shifted for energies, which are extrapolated from a Gaussian smearing of 0.2 eV. Each energy had a search for lower electronic states. rev-vdW-DF2's also tested for a magnet, and the other methods have spin only where it found one. In a bond or a structure the slab's atoms are marked (s) and the layer's (l), and z is from the slab's highest atom under the layer alone. Atoms count as bonded within 1.22 times the sum of their covalent radii plus 0.1 Å, and hollows of different stacking aren't told apart. Wavenumbers are with the slab held still, so by the reduced mass the stretch of a bond to one of its atoms is too low, by up to about half where that atom is much the lighter. The layer is held still too, so the stretch of a heavy atom's bond to one of its light atoms can be several times too low. The layer serves as the surface. Its atoms stay near their places in the lowest arrangement found in which all touch the slab, and none of the slab's moves by over about 1.8 Å. Each energy is taken against that layer alone. Whatever the equation names is added to the whole layer. Whether such a layer would form, or last at a process's temperature, isn't tested here. Each reactant and product is at its lowest found, in a cell of its own with the whole layer. But H2* was sought by landing the free molecule, so a lower form may lie behind a barrier. A path may pass through such a form, and the values still count from the given one.", "the_layer_alone_in_rev-vdW-DF2": {"copies_by_their_bonds": {"B to 3 Ir": 10, "B to 2 Ir": 8, "B to 1 Ir": 5, "no bond to the slab": 1}, "contacts_of_bonding_length_between_copies": {"B–B": 40}}, "search": "The learned potential PET-MAD began 18 scans and 40 guesses with the bonds half made, and refined the lowest. DFT tried 3 of its lowest paths, and a lower one may exist. Moves between sites are taken to be faster than the step.", "known_errors": ["Against 15 barriers of small molecules on Ru, Rh, Ir and NiAl, derived from measurements (three are those of functionals that match molecular beams, one of them RPBE), the mean absolute error was 0.41 eV (46% of the mean size) in rev-vdW-DF2, 0.50 (55%) in r²SCAN+rVV10, 0.35 (39%) in optB88-vdW and 0.16 (18%) in RPBE. On average rev-vdW-DF2 put the 7 from the gas 0.56 eV (77%) too low, the 5 splittings on the surface 0.29 eV (31%) too low and the 3 recombinations 0.28 eV (22%) too high. In rev-vdW-DF2, 29 differences between them of over 0.2 eV (0.87 on average) were 58% off, and 86% had the right sign. So rev-vdW-DF2 missed our pass mark (0.2 eV and 25%, with differences under 50% off and 85% right in sign). RPBE met it. Trends between faces are barely tested. No measured case had a halogen, a precursor or a large ligand, or was on Mo or a silicide.", "That check is of clean faces. Among spectators only two values were checked, water's binding among O on Ru and CO's barrier to burning among O on Rh (with 0.44 of a layer, against the measured 0.5), and the mean absolute error was 0.18 eV (20% of the mean size) in rev-vdW-DF2, 0.33 (37%) in r²SCAN+rVV10, 0.18 (21%) in optB88-vdW and 0.27 (30%) in RPBE. These are too few for a pass.", "A lower arrangement may exist. A fragment that is no step's reactant has seldom had such a start.", "Of 161 random states and tops on covered faces, a search twice as long from another seed found one lower by over 0.1 eV for 29 (18%), by 1.12 eV at most, and only a higher one for 25. It found one for 1 of the 2 that had none.", "In 14 random cases with no spin in the narrower cells, VASP's r²SCAN+rVV10 gave the saddles' heights over their two ends within 0.008 eV of this program's on average (1.0% of their mean size), and 0.04 eV at worst."], "outcome": "The top is a saddle that was converged on DFT's forces, with a negative curvature along its mode. DFT relaxations from its two sides gave the structures before and after it. Those could stop at 0.05 eV/Å, so either may be a shelf and no true minimum.", "top_above_the_reactants_eV": {"covered": {"rev-vdW-DF2": 0.31, "r²SCAN+rVV10": 0.27, "optB88-vdW": 0.35, "RPBE": 0.32, "range": "0.08 eV, 26% of their mean size (0.08 eV without RPBE)"}, "clean": {"rev-vdW-DF2": 0.06, "r²SCAN+rVV10": 0.0, "optB88-vdW": 0.07, "RPBE": 0.16}}, "top_above_the_free_molecule_eV": {"covered": {"rev-vdW-DF2": 0.22, "r²SCAN+rVV10": 0.18, "optB88-vdW": 0.24, "RPBE": 0.35, "range": "0.17 eV, 69% of their mean size (0.06 eV without RPBE)", "signs": "agree"}, "clean": {"rev-vdW-DF2": 0.01, "r²SCAN+rVV10": -0.06, "optB88-vdW": 0.01, "RPBE": 0.18}}, "top_above_the_products_eV": {"covered": {"rev-vdW-DF2": 1.73, "r²SCAN+rVV10": 1.62, "optB88-vdW": 1.88, "RPBE": 1.67, "range": "0.26 eV, 15% of their mean size (0.26 eV without RPBE)"}, "clean": {"rev-vdW-DF2": 1.01, "r²SCAN+rVV10": 1.19, "optB88-vdW": 0.95, "RPBE": 0.93}}, "reaction_energy_eV": {"covered": {"rev-vdW-DF2": -1.42, "r²SCAN+rVV10": -1.35, "optB88-vdW": -1.53, "RPBE": -1.35, "range": "0.18 eV, 13% of their mean size (0.18 eV without RPBE)", "signs": "agree"}, "clean": {"rev-vdW-DF2": -0.96, "r²SCAN+rVV10": -1.18, "optB88-vdW": -0.88, "RPBE": -0.77}}, "rise_of_the_top_from_the_clean_face_eV": {"rev-vdW-DF2": 0.21, "r²SCAN+rVV10": 0.24, "optB88-vdW": 0.23, "RPBE": 0.17, "range": "0.07 eV, 33% of their mean size (0.03 eV without RPBE)", "signs": "agree"}, "rates": {"about": "By transition-state theory, at kT/h over the highest in free energy of the top and the two sides, with no tunnelling, diffusion or count of equivalent paths. Where two fragments meet, a constant is per site, and is to be multiplied by both coverages. The adsorbate's atoms vibrate harmonically on a rigid slab, with imaginary modes and those under 50 cm⁻¹ raised to that, which understates the entropy of what is loosely bound. They leave out the layer's own vibrations and the entropy of its arrangements.", "°C": [200, 300, 400], "forward": {"rev-vdW-DF2_zero_point_change_to_the_top_eV": 0.05, "rev-vdW-DF2_prefactor_over_the_top_at_300_°C_per_s": "4.5e+10", "log10_rate_constant_per_s": {"rev-vdW-DF2": [6.9, 7.5, 7.9], "r²SCAN+rVV10": [7.4, 7.9, 8.2], "optB88-vdW": [6.5, 7.1, 7.6], "RPBE": [6.8, 7.4, 7.8], "range": [0.9, 0.8, 0.6], "range_without_RPBE": [0.9, 0.8, 0.6]}}, "backward": {"rev-vdW-DF2_zero_point_change_to_the_top_eV": -0.15, "rev-vdW-DF2_prefactor_over_the_top_at_300_°C_per_s": "3.3e+13", "log10_rate_constant_per_s": {"rev-vdW-DF2": [-3.5, -0.4, 1.8], "r²SCAN+rVV10": [-2.3, 0.6, 2.6], "optB88-vdW": [-5.1, -1.7, 0.7], "RPBE": [-2.9, 0.1, 2.2], "range": [2.8, 2.3, 1.9], "range_without_RPBE": [2.8, 2.3, 1.9]}}, "from_the_gas": {"about": "Of an ideal gas that is trapped at every collision, and then either leaves or takes this step, on 15 sites a nm².", "collisions_per_site_and_s_at_10_Pa": [57000.0, 52000.0, 48000.0], "log10_chance_per_collision": {"rev-vdW-DF2": [-4.4, -3.9, -3.5], "r²SCAN+rVV10": [-4.0, -3.5, -3.2], "optB88-vdW": [-4.7, -4.1, -3.6], "RPBE": [-5.9, -5.0, -4.5], "range": [1.9, 1.5, 1.3], "range_without_RPBE": [0.7, 0.6, 0.4]}}}, "in_rev-vdW-DF2": {"apart": {"H2*": "no bond to the slab", "H*": "H to 1 B"}, "along_the_path": {"before": {"eV_against_the_top_on_the_structures_mesh": -0.27, "parting_H1–H2_Å": 0.75, "bonded": "no bond to the slab"}, "top": {"eV_against_the_top_on_the_structures_mesh": 0.0, "parting_H1–H2_Å": 0.79, "bonded": "no bond to the slab"}, "after": {"eV_against_the_top_on_the_structures_mesh": -0.69, "parting_H1–H2_Å": 1.78, "bonded": "H to 1 B; H to 2 B"}}, "at_the_top": {"bonds_to_the_slab_Å": "none, and the nearest contact is 1.74 Å", "own_bonds_Å": {"H1–H2": 0.79}, "bader_charge_e": 0.03, "bader_charges_e": {"H1": 0.01, "H2": 0.02}, "work_function_eV": {"the_layer_alone": 5.17, "with_it": 4.81}, "wavenumbers_cm-1": "351i 333 380 421 749 3742", "structure_Å": "H1 0.00 0.00 3.85; H2 0.18 -0.77 3.84"}}, "notes": ["On the clean face, the saddle's mode hardly changes the reacting H–H distance, so it's mainly another motion, such as a turn, a slide or an approach to the slab."], "doubts": ["Some of these results are doubtful; see the notes after them."], "notes_on_the_results": {"doubts": ["The clean face's top has a second imaginary mode, of 129i cm⁻¹, so a lower structure may lie near."]}, "run_times": ["a search for a fragment's layers with the learned potential PET-MAD (120 atoms): 2,383 s on 16 vCPUs (AMD EPYC).", "anneals by molecular dynamics, and relaxations with a learned potential, and not DFT (120 atoms): 101 s on one shared H100.", "relaxations with a learned potential, and not DFT (120 atoms): 3 s on one shared H100.", "rev-vdW-DF2 relaxation of a slab in our DFT code, 5 runs (120 atoms): 115 to 185 s each on 16 vCPUs (AMD EPYC, Intel Xeon).", "rev-vdW-DF2 single point on a slab in our DFT code, with a search for lower electronic states, 4 runs (120 to 122 atoms): 51 to 1,048 s each on 16 vCPUs (AMD EPYC, Intel Xeon).", "a search for a fragment's poses with the learned potential PET-MAD (122 atoms): 184 s on 16 vCPUs (AMD EPYC).", "a search for a step's saddles with the learned potential PET-MAD (122 atoms): 3,336 s on 16 vCPUs (AMD EPYC).", "rev-vdW-DF2 search for a saddle and its ends in our DFT code, with the learned potential PET-MAD choosing the steps (122 atoms): 2,027 s on 16 vCPUs (AMD EPYC).", "r²SCAN+rVV10 single point on a slab in our DFT code, with a search for lower electronic states, 2 runs (120 to 122 atoms): 334 to 901 s each on 16 vCPUs (AMD EPYC, Intel Xeon).", "optB88-vdW single point on a slab in our DFT code, with a search for lower electronic states, 2 runs (120 to 122 atoms): 79 to 86 s each on 16 vCPUs (AMD EPYC).", "RPBE single point on a slab in our DFT code, with a search for lower electronic states, 2 runs (120 to 122 atoms): 80 to 206 s each on 16 vCPUs (Intel Xeon).", "rev-vdW-DF2 force constants of an adsorbate by finite differences in our DFT code (122 atoms): 754 s on 16 vCPUs (Intel Xeon)."]}